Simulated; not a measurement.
{"formula": "V13Fe3", "space_group": "Amm2", "property": "relaxed structure and formation energy", "method": {"name": "r²SCAN", "program": "dft", "known_error": "On magnetic metals in our tests, it missed measured formation enthalpies by 0.08 eV per atom and volumes by 2% on average. Its competing phases and elements may have used any of our builds. Put on one zero, their energies agreed within 0.13 meV per atom in nine of ten, but about one magnetic run in fifty ended in another state."}, "notes": ["A learned potential took the relaxation's first steps, and DFT finished it. No distortion of lower symmetry was looked for, except any that an order of spins or orbitals brings, so the crystal may be unstable against one.", "The hull is built from a list of measured and predicted phases of these elements, in the same method. Most of those were relaxed by a learned potential and then loosely by DFT, which in a few left the potential's cell as it was.", "In our tests the cohesive energies of 22 transition metals missed by 0.4 eV per atom on average, and a compound carries its elements' errors in proportion.", "The states at the Fermi level are averaged over about 0.1 eV.", "A label such as V1 counts that element's sites, in the structure's order.", "The formation energy is relative to bcc V and ferromagnetic bcc Fe.", "r²SCAN puts the magnetic metals Cr, Fe and Co too low in energy beside many of their compounds, so one that has been made can seem unstable, most of all where that element is among its competing phases. In our tests, the formation energies of CoSb, Co₂P, Zr₂Co, HfCo₂, FeGe, FeSi and Cr₃Si lay about 0.1 to 0.2 eV per atom above measured ones, but those of Pt's alloys with Cr or Fe (CrPt₃, FePt, FePt₃ and Fe₃Pt) lay about as far below.", "r²SCAN can give a metal moments that are too large, or that the real one lacks, and can choose the wrong order."], "values": {"formation_energy_eV_per_atom": -0.043, "energy_above_hull_meV_per_atom": 23, "cohesive_energy_eV_per_atom": 4.71, "band_gap_eV": 0.0, "states_at_fermi_level_per_eV_per_atom": 0.88, "unenhanced_sommerfeld_coefficient_mJ_per_K2_per_mol_of_atoms": 2.06, "density_g_per_cm3": 6.77, "volume_Å3_per_atom": 12.73, "magnetic_order": "ferrimagnetic", "kind_of_order_is_decided_in_this_method": true, "net_moment_μB_per_formula_unit": 0.99, "dimensions_of_bonding": 3, "is_polar": true, "nearest_neighbours_Å": {"V–Fe": 2.5, "V–V": 2.52}, "neighbours": {"V1, V3 and V5": "2 Fe at 2.52 to 2.55 Å and 12 V (6 at 2.54 to 2.58 and 6 at 2.89 to 2.98 Å)", "V2": "4 Fe (2 at 2.51 and 2 at 2.95 Å) and 10 V (6 at 2.54 to 2.59 and 4 at 2.90 to 2.98 Å)", "V4": "1 Fe at 2.50 Å and 13 V (7 at 2.56 to 2.60 and 6 at 2.92 to 2.97 Å)", "V6": "4 Fe (2 at 2.50, 1 at 2.91 and 1 at 2.96 Å) and 10 V at 2.52 to 2.98 Å", "V7": "11 V (7 at 2.52 to 2.58 and 4 at 2.92 to 2.98 Å) and 3 Fe (1 at 2.53, 1 at 2.92 and 1 at 2.95 Å)", "Fe1": "12 V (6 at 2.50 to 2.53 and 6 at 2.91 to 2.96 Å) and 2 Fe at 2.57 Å", "Fe2": "11 V (7 at 2.50 to 2.55 and 4 at 2.92 to 2.95 Å) and 3 Fe (1 at 2.57, 1 at 2.93 and 1 at 2.97 Å)"}, "lowest_mixture_of_other_formulas": [{"formula": "V3Fe", "space_group": "P4/mmm", "share_of_atoms": 0.679, "formation_energy_eV_per_atom": -0.085, "structure_is_by_analogy": true}, {"formula": "V17Fe", "space_group": "Cmmm", "share_of_atoms": 0.321, "formation_energy_eV_per_atom": -0.027, "structure_is_from": "our own calculations"}], "energy_above_that_mixture_meV_per_atom": 23}, "structure": {"cell": {"a": 5.903, "b": 8.331, "c": 8.282}, "sites": [["V", "2a", 0, 0, 0.0005], ["V", "2a", 0, 0, 0.4911], ["V", "2b", 0.5, 0, 0], ["V", "4c", 0.2514, 0, 0.747], ["V", "4d", 0, 0.2481, 0.2459], ["V", "4e", 0.5, 0.2427, 0.2499], ["V", "8f", 0.2522, 0.2472, 0.4977], ["Fe", "2b", 0.5, 0, 0.5026], ["Fe", "4c", 0.2518, 0, 0.2475]], "relaxed_in": "r²SCAN", "before_relaxation": {"source": "a calculated one from the Alexandria database", "space_group": "Amm2", "cell": {"a": 5.878, "b": 8.307, "c": 8.297}, "sites": [["V", "2a", 0, 0, 0], ["V", "2a", 0, 0, 0.4906], ["V", "2b", 0.5, 0, 0.0005], ["V", "4c", 0.2524, 0, 0.7467], ["V", "4d", 0, 0.2479, 0.2458], ["V", "4e", 0.5, 0.2409, 0.2503], ["V", "8f", 0.2527, 0.2466, 0.4981], ["Fe", "2b", 0.5, 0, 0.5068], ["Fe", "4c", 0.2479, 0, 0.2464]]}}, "notes_on_the_results": {"notes": ["Another structure of this formula, one built by analogy with a form of V₁₃Ga₃, in space group Amm2 too, lies 4 meV per atom below the crystal, which counts as a tie, and has nearly the same volume.", "The relaxed crystal is itself among the listed phases, one from Alexandria."]}, "run_times": {"relaxation_and_ground_state": ["The learned potential PET-OMat, first guess at the structure, which DFT may not use (16 atoms): 8 s on 4 vCPUs (AMD EPYC).", "r²SCAN single point (16 atoms, 48 k-points, spin-polarised): 2.3 min on 4 vCPUs (Intel Xeon).", "r²SCAN single point (16 atoms, 200 k-points, spin-polarised, light settings): 3.5 min on 16 vCPUs (AMD EPYC).", "r²SCAN relaxation, 5 runs (spin-polarised): from 43 s (16 atoms, 200 k-points, 6 steps) to 4.1 min (32 atoms, 210 k-points, 4 steps) on 16 vCPUs, summing to 11 min.", "r²SCAN single point (16 atoms, 240 k-points, light settings): 52 s on 4 vCPUs (Intel Xeon).", "r²SCAN single point, 92 runs (spin-polarised): from 17 s to 4.0 min (both of those: 16 atoms, 240 k-points, light settings) on 16 vCPUs, summing to 93 min.", "r²SCAN single point with band energies (16 atoms, 420 k-points, bands at 188 k-points, spin-polarised): 2.6 min on 16 vCPUs (Intel Xeon).", "Together these used 29 vCPU-hours."]}}